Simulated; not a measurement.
{"formula": "CuRhGeS4", "space_group": "Imma", "property": "lattice thermal conductivity", "of": {"temperature_K": 300}, "method": {"name": "the phonons' Boltzmann equation with three-phonon, four-phonon and isotope scattering, and wave-like tunnelling between branches, on forces from r²SCAN", "program": "The DFT code, phono3py 4.13 and FourPhonon 1.3, with our own scripts for the force constants", "known_error": "In our test of r²SCAN near 300 K on 44 crystals that are bonded in three dimensions, it lay typically 13% above single crystals' measured values and 50% above polycrystals', and one in ten was off by a factor of 2."}, "notes": ["The conductivity is a mean over directions, for the perfect lattice as it is at 0 K, whether or not that survives to this temperature.", "The force constants were fitted to the forces in 100 randomly displaced supercells, with Born charges found by perturbation theory with r²SCAN.", "The strongest bonds set the cubic forces' share, which says little of a loosely held atom.", "The carriers' medians are weighted by the heat that each mode carries, and that of the free path needn't be the product of the other two. These medians follow whichever modes still carry the heat, so more scattering can raise them.", "Branches are counted from the lowest at each wavevector.", "The phonons' mesh has 630 wavevectors, and a listed mode's share of the heat is that of all its equivalent wavevectors together. The modes nearest Γ also stand for the longer waves that the mesh misses, so their shares, and those of the lowest frequencies, depend on the mesh.", "Tunnelling between branches is in the conductivity, and is left out of the shares of the heat and of the medians.", "The crystal is taken as perfectly ordered, and any mixing of its elements on one kind of site, as in a solid solution, would usually lower the conductivity, and greatly if their masses differ widely.", "An element's sites are numbered in the order in which the structure lists them.", "Wavevectors q are in the reciprocal axes of the conventional cell.", "The remaining notes are on the crystal's structure and ground state.", "r²SCAN puts Cu's and Ag's filled d levels too high, so such a compound's gap is typically 0.6 to 1.1 eV too narrow, and can close."], "values": {"conductivity_W_per_m_K": 12, "conductivity_by_axis_W_per_m_K": {"a": 11, "b": 12, "c": 12}, "isotopically_pure_conductivity_W_per_m_K": 12, "conductivity_in_100_nm_grains_W_per_m_K": 5.2, "conductivity_by_axis_within_one_100_nm_grain_W_per_m_K": {"a": 5.0, "b": 5.5, "c": 5.1}, "frequency_below_which_heat_is_carried_in_100_nm_grains_cm-1": {"50%": 74, "90%": 161}, "percent_of_heat_by_the_lowest_three_branches_in_100_nm_grains": 72, "lattice_thermal_diffusivity_mm2_per_s": 5.5, "isochoric_heat_capacity_MJ_per_m3_K": 2.12, "heat_carriers": {"median_free_path_nm": 140, "median_speed_km_per_s": 3.2, "median_lifetime_ps": 38, "percent_of_heat_capacity_that_carries_half_the_heat": 0.59}, "frequency_below_which_heat_is_carried_cm-1": {"50%": 52, "90%": 125}, "percent_of_heat_by_frequency_cm-1": {"0 to 20": 6, "20 to 40": 28, "40 to 60": 25, "60 to 80": 18, "80 to 100": 10, "100 to 120": 2, "120 to 140": 2, "140 to 160": 3, "over 160": 5}, "percent_of_heat_by_branch": {"1": 30, "2": 36, "3": 21, "4": 2, "5": 1, "6": 0, "7 to 42": 10}, "modes_that_carry_the_most_heat": [{"branch": 1, "at": "q = (0, 0, 1/5)", "equivalent_wavevectors": 2, "frequency_cm-1": 25, "speed_km_per_s": 3.6, "lifetime_ps": 190, "percent_of_heat": 2.5}, {"branch": 2, "at": "q = (1/9, 1/7, 1/5)", "equivalent_wavevectors": 8, "frequency_cm-1": 39, "speed_km_per_s": 3.5, "lifetime_ps": 72, "percent_of_heat": 2.4}, {"branch": 3, "at": "q = (0, 1/7, 0)", "equivalent_wavevectors": 2, "frequency_cm-1": 41, "speed_km_per_s": 5.9, "lifetime_ps": 68, "percent_of_heat": 2.3}, {"branch": 2, "at": "q = (1/9, 0, 0)", "equivalent_wavevectors": 2, "frequency_cm-1": 20, "speed_km_per_s": 3.7, "lifetime_ps": 250, "percent_of_heat": 2.3}, {"branch": 2, "at": "q = (1/9, 1/7, 0)", "equivalent_wavevectors": 4, "frequency_cm-1": 32, "speed_km_per_s": 3.6, "lifetime_ps": 110, "percent_of_heat": 2.2}, {"branch": 3, "at": "q = (0, 0, 1/5)", "equivalent_wavevectors": 2, "frequency_cm-1": 39, "speed_km_per_s": 5.7, "lifetime_ps": 68, "percent_of_heat": 2.1}, {"branch": 3, "at": "q = (1/9, 0, 0)", "equivalent_wavevectors": 2, "frequency_cm-1": 32, "speed_km_per_s": 5.9, "lifetime_ps": 90, "percent_of_heat": 2.1}, {"branch": 1, "at": "q = (1/9, 1/7, 1/5)", "equivalent_wavevectors": 8, "frequency_cm-1": 34, "speed_km_per_s": 3.1, "lifetime_ps": 78, "percent_of_heat": 2.1}], "heat_capacity_weighted_anharmonic_linewidth_percent_of_frequency": 0.96, "cubic_forces_at_classical_thermal_displacements_percent_of_harmonic": 15, "four_phonon_percent_of_heat_carrying_phonons_scattering": 7, "tunnelling_percent_of_conductivity": 2}, "structure": {"cell": {"a": 6.99, "b": 7.059, "c": 9.795}, "sites": [["Cu", "4e", 0, 0.25, 0.6199], ["Rh", "4a", 0, 0, 0], ["Ge", "4c", 0.25, 0.25, 0.25], ["S", "8h", 0, 0.0109, 0.2413], ["S", "8i", 0.2271, 0.25, 0.0079]], "relaxed_in": "r²SCAN", "starting_structure": "a calculated one from the Alexandria database"}, "ground_state": {"method": "r²SCAN", "program": "dft", "energy_above_hull_meV_per_atom": 0, "magnetic_order": "none"}, "notes_on_the_results": {"notes": ["The conductivity would be 8% higher without four-phonon scattering, and unchanged in the relaxation-time approximation.", "Our own correction for the longest sound waves, which phono3py's mesh samples poorly, gives 16% of the conductivity.", "The grains' walls are taken to scatter every phonon. The conductivity in grains includes 0.20 W/(m K) of tunnelling, which was calculated again with the walls' scattering added to the modes' widths. The values by axis within one grain include tunnelling.", "By the fitted force constants, the lowest optical mode at Γ is 100 cm⁻¹, moving the atoms mostly along b, with 81% of its kinetic energy on Ge and 11% on S; and the lowest mode of the waves that double the cell, at q = (1/2, 0, 1/2), is 70 cm⁻¹, moving the atoms mostly along b, with 27% of its kinetic energy on Rh, 27% on S (14% on S1 and 13% on S2), 25% on Ge and 20% on Cu. A mode can be low because its atoms are heavy, so these shares needn't show which atom is held most loosely.", "A separate calculation of its harmonic spectrum, by frozen waves, found no imaginary mode at its own wavevectors."]}, "run_times": {"this_property": ["Drawing of randomly displaced supercells: 2 s on 4 vCPUs (AMD EPYC).", "r²SCAN single point, 104 runs: from 7 s (42 atoms, 9 k-points) to 29 s (70 atoms, 16 k-points) on 16 vCPUs (AMD EPYC), summing to 25 min.", "r²SCAN DFPT permittivity and Born charges with their ground state (14 atoms, 180 k-points, further k-points of its own for the field's response): 80 s on 16 vCPUs (AMD EPYC).", "phono3py and FourPhonon, phonon Boltzmann transport with three-phonon scattering and randomly sampled four-phonon processes, after a fit of force constants to given forces (14 atoms, 630 three-phonon q-points): 4.0 min on 16 vCPUs (Intel Xeon).", "Together these used 8.0 vCPU-hours."]}}